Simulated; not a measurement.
{"formula": "V3SeBr7", "space_group": "Cm", "property": "one free layer's structure and bands, and the energy to peel it off the crystal", "method": {"name": "r²SCAN+U+rVV10 (U = 1 eV on V), with HSE06 for the gap that is marked so", "program": "dft", "known_error": "Layers with moments or a Hubbard U are all but untested against measurement, and in our tests of r²SCAN+rVV10 on others its exfoliation energies lay within the wide scatter of measurements for three crystals and 35% under the one measurement for a fourth, the gaps of 11 monolayers were on average a fifth narrower than tunnelling spectra give on a substrate (which itself narrows them), and the ionisation energies of three dichalcogenides were within 0.15 eV of the usual values on a substrate, so that with the narrow gaps their affinities came out 0.4 to 0.6 eV too large, while wide-gap BN's ionisation energy was 1.5 eV too small. Those tests were all without HSE06."}, "notes": ["The layer is polar, so its ionisation energies and affinities are for its lower face and then its upper one, by the heights in its structure.", "The layer's gap and levels depend on the Hubbard U, and on the program: in our tests on three such layers, two programs' gaps differed by 0.03 to 0.5 eV.", "The layer's values leave out spin–orbit coupling.", "The free layer keeps the order of spins that it has within the crystal, and no other was tried.", "The shortest contact between the crystal's layers is Br–Br.", "The layer was relaxed with about 14 Å of vacuum between its images, keeping its symmetry, and wasn't tested for distortions or unstable vibrations. Its cell is converged to about 0.3% by its stress, with any steps made between relaxations in fixed cells.", "The space group and the ground state are the bulk crystal's, as are the sizes of the errors in the later notes, though their warnings about the method hold for the layer too.", "The remaining notes are on the crystal's structure and ground state.", "In our tests on five chlorides and bromides, the gap in r²SCAN with a U was up to 1.5 eV too narrow.", "r²SCAN+U+rVV10 can choose the wrong magnetic order, or give one to a crystal that really has none.", "With a U, an order of the d orbitals can distort a crystal far more than it really does."], "caution": "The crystal's structure or ground state is in some doubt; see the notes after the results.", "structure": {"free_layer": {"layer_group_in_its_standard_setting": "cm11", "cell": {"a": 7.325, "b": 12.912, "gamma": 90.0}, "columns": ["element", "x", "y", "height_Å", "moment_within_its_sphere_μB"], "atoms": [["V", 0.2401, 0.9204, -0.073, 1.86], ["V", 0.2599, 0.4204, -0.073, 1.86], ["V", 0.7401, 0.4204, -0.073, 1.86], ["V", 0.7599, 0.9204, -0.073, 1.86], ["V", 0.0, 0.1663, -0.051, 1.89], ["V", 0.5, 0.6663, -0.051, 1.89], ["Se", 0.0, 0.0025, -1.475, -0.1], ["Se", 0.5, 0.5025, -1.475, -0.1], ["Br", 0.2444, 0.2534, -1.438, -0.04], ["Br", 0.2556, 0.7534, -1.438, -0.04], ["Br", 0.7444, 0.7534, -1.438, -0.04], ["Br", 0.7556, 0.2534, -1.438, -0.04], ["Br", 0.0, 0.4981, -1.433, -0.04], ["Br", 0.5, 0.9981, -1.433, -0.04], ["Br", 0.2422, 0.0842, 1.401, -0.04], ["Br", 0.2577, 0.5842, 1.401, -0.04], ["Br", 0.7422, 0.5842, 1.401, -0.04], ["Br", 0.7578, 0.0842, 1.401, -0.04], ["Br", 0.0, 0.8417, 1.459, -0.04], ["Br", 0.5, 0.3417, 1.459, -0.04], ["Br", 0.0, 0.3367, 1.475, -0.01], ["Br", 0.5, 0.8367, 1.475, -0.01]], "relaxed_in": "r²SCAN+U+rVV10 (U = 1 eV on V)"}, "bulk_crystal": {"cell": {"a": 12.929, "b": 7.296, "c": 6.07, "beta": 90.46}, "sites": [["V", "2a", 0, 0, 0], ["V", "4b", 0.2462, 0.239, 0.9969], ["Se", "2a", 0.163, 0, 0.7663], ["Br", "2a", 0.3271, 0, 0.249], ["Br", "2a", 0.6674, 0, 0.7711], ["Br", "2a", 0.8305, 0, 0.2482], ["Br", "4b", 0.083, 0.2431, 0.2396], ["Br", "4b", 0.4129, 0.2541, 0.7712]], "relaxed_in": "r²SCAN+U+rVV10 (U = 1 eV on V)", "starting_structure": "a calculated one, made by putting other elements into a structure from the Materials Project or the Crystallography Open Database and relaxing it with the learned potential PET-OMat"}}, "values": {"exfoliation_energy_meV_per_Å2": 14.6, "exfoliation_energy_meV_per_atom": 63, "layer_band_gap_eV": 1.09, "layer_band_gap_hse06_eV": 2.2, "layer_ionisation_energy_eV": [6.65, 6.47], "layer_electron_affinity_eV": [5.55, 5.38], "layer_step_in_vacuum_level_eV": 0.18, "layer_magnetic_order": "ferromagnetic", "layer_net_moment_μB_per_formula_unit": 6.0, "layer_thickness_between_outermost_nuclei_Å": 2.95, "layer_strain_when_freed_percent": {"least": -0.1, "greatest": 0.4}, "layer_spacing_in_the_crystal_Å": 6.07, "shortest_contact_between_layers_Å": 3.79}, "ground_state": {"method": "r²SCAN+U+rVV10", "program": "dft", "energy_above_hull_meV_per_atom": 57, "magnetic_order": "ferromagnetic", "kind_of_order_is_decided_in_this_method": false}, "notes_on_the_results": {"notes": ["Whether the layer's gap is direct is left open, since its cell is nearly 2 copies of a smaller one.", "In HSE06, by the DFT code, at the same positions and without spin–orbit coupling or a dipole correction, the layer's gap is 2.20 eV. The crystal's gap in HSE06 is 2.03 eV.", "The cell given is the layer's magnetic one, with 2 times the area of its chemical cell.", "Its electrons with a Hubbard U keep the orbitals that they fill in the crystal.", "The remaining notes are on the crystal's structure and ground state.", "The crystal's relaxation began in space group P3m1 with 11 atoms in the primitive cell, and didn't keep that symmetry.", "The magnetic order is undecided, since an order that lay near or below parallel spins in rougher runs has no final run on this structure."]}, "run_times": {"this_property": ["r²SCAN+U+rVV10 single point, 11 runs (22 atoms, spin-polarised): from 28 s (90 k-points) to 2.3 min (15 k-points, cell with vacuum) on 16 vCPUs, summing to 17 min.", "r²SCAN+U+rVV10 relaxation in a fixed cell, 4 runs (22 atoms, 15 k-points, spin-polarised, cell with vacuum): from 2.1 min (6 steps) to 2.4 min (5 steps) on 16 vCPUs (Intel Xeon), summing to 8.9 min.", "r²SCAN+U+rVV10 single point with band energies, 2 runs (22 atoms, 8 k-points, spin-polarised, cell with vacuum): 49 s (bands at 12 k-points) and 2.2 min (bands at 32 k-points) on 16 vCPUs.", "HSE06 single point with band energies (22 atoms, 4 k-points, bands at 4 k-points, spin-polarised, cell with vacuum): 1.8 min on 32 vCPUs (AMD EPYC).", "HSE06 single point with band energies (11 atoms, 30 k-points, bands at 3 k-points, spin-polarised): 60 s on 16 vCPUs (Intel Xeon).", "Together these used 8.8 vCPU-hours."]}}